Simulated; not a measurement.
{"formula": "Bi2Se3", "space_group": "C2/m", "property": "point defect", "of": {"defect": "Bi on Se's site", "site": ["Se", "4i", 0.4323, 0, 0.1439]}, "method": {"name": "r²SCAN+rVV10 supercell at one k-point, searched from several starting structures in PBEsol, corrected for its size, and set against HSE06's band edges", "program": "VASP 6.6.1, with our DFT code for the band edges and the permittivity, and pydefect 0.10.1 for the correction", "known_error": "This sort of defect wasn't checked systematically, but donors' levels deeper than 0.1 eV were 0.4 eV from measured ones on average, and anion vacancies' 0.6 eV; formation energies were 0.5 eV off for Schottky and Frenkel pairs, nearly all in halides, and a like calculation of neutral oxygen vacancies was 0.8 eV off."}, "notes": ["Charges from +1 to −1 were calculated, in a supercell of 50 atoms whose images lie 9.6 Å apart. There, at one mean-value k-point, away from Γ, VASP relaxed nine defect structures with PBEsol, and then, with r²SCAN+rVV10, the best at each charge that the defect held. A relaxation stops, often at its first step in the second functional, once it is predicted to gain under 4 meV more in the first or 8 meV in the second, and that gain is counted. One that runs out of steps may have up to 50 meV left. The size correction (after Kumagai and Oba) uses a static permittivity of 14 to 81 by axis. Of three sites it is on the one that is lowest at a charge of −1, by 0.28 and 0.84 eV in PBEsol. Its other charges were started only there, and on another site its levels may differ.", "Only the nearest neighbours are listed, so longer bonds may be left out.", "The remaining notes are on the crystal's structure and ground state.", "The ground state's two gaps alone don't show whether spin–orbit coupling has inverted the bands.", "Without spin–orbit coupling, the gap in r²SCAN+rVV10 of a compound of Pb, Bi or Po can be far wider than the real one, as it is in PbTe and Bi₂Te₃.", "With spin–orbit coupling a gap in r²SCAN+rVV10 is usually too narrow, unless the bands are inverted, so it needn't be nearer the real one than the gap without."], "caution": "Some of these results are doubtful; see the notes after them.", "structure": {"cell": {"a": 14.923, "b": 4.044, "c": 9.557, "beta": 93.8}, "sites": [["Bi", "4i", 0.0217, 0, 0.2916], ["Bi", "4i", 0.2331, 0, 0.6989], ["Se", "4i", 0.1705, 0, 0.1391], ["Se", "4i", 0.3597, 0, 0.5049], ["Se", "4i", 0.4323, 0, 0.1439]], "relaxed_in": "r²SCAN+rVV10", "starting_structure": "a calculated one from the Materials Cloud three-dimensional crystals database, as copied in the data set Massive Atomic Diversity"}, "values": {"host_band_gap_eV": 0.84, "stable_charges": [1, 0], "transition_levels": [{"charges": "+1/0", "above_valence_band_eV": 0.84, "below_conduction_band_eV": 0.0, "kind": "shallow donor"}], "formation_energy_with_fermi_level_at_valence_band_top_eV": {"+1": 0.23, "0": 1.07}, "formation_energy_with_fermi_level_in_mid_gap_eV": 0.65, "growth_for_these_energies": {"favours_the_defect": "most", "chemical_potentials_from_elements_at_0_K_eV": {"Bi": -0.43, "Se": -0.34}, "in_equilibrium_with": ["solid Bi₈Se₉ from the Materials Project"]}, "opposite_growth": {"chemical_potentials_from_elements_at_0_K_eV": {"Bi": -0.62, "Se": -0.21}, "in_equilibrium_with": ["solid BiSe₂ from the Materials Project"], "adds_to_formation_energy_eV": 0.32}}, "ground_state": {"method": "r²SCAN+rVV10", "program": "our DFT code", "energy_above_hull_meV_per_atom": 62, "magnetic_order": "none"}, "notes_on_the_results": {"notes": ["Aligned by the mean electrostatic potential, HSE06's valence-band top lies 0.17 eV below r²SCAN+rVV10's, and its conduction-band bottom 0.09 eV above r²SCAN+rVV10's, whose gap is 0.59 eV with the supercell's settings. These values leave out spin–orbit coupling, which narrows the ground state's gap by 0.23 eV. Unless it is said below, a deep level stays put while those edges move, so its depth changes by that edge's shift.", "The level (+1/0) is shallow: no deeper state of its electron was found by a search that began in PBEsol, and a hydrogen-like model with a calculated band mass of 0.2 free-electron masses binds it by under 0.01 eV.", "At a charge of +1, it has 1 Se at 2.72 Å and 2 Bi at 3.08 Å, where Se had 2 Bi at 2.76 Å, and lies 0.6 Å off the site.", "With the Fermi level at the valence-band top, the formation energy is 1.94 eV at a charge of −1. By these runs that charge is never stable, and in a larger cell the defect may not keep it.", "The remaining notes are on the crystal's structure and ground state.", "The crystal lies 62 meV per atom above another structure of this formula, a measured one (COD 9011965) in space group R-3m."]}, "run_times": {"this_property": ["Our DFT code, r²SCAN single point, 2 runs (10 atoms): 9 s (40 k-points) and 14 s (144 k-points) on 4 vCPUs (AMD EPYC).", "Our DFT code, r²SCAN single point with band energies (10 atoms, 96 k-points, bands at 140 k-points): 14 s on 16 vCPUs (AMD EPYC).", "Our DFT code, r²SCAN single point with band energies, 5 runs (10 atoms): from 15 s (81 k-points, bands at 4 k-points) to 21 s (96 k-points, bands at 39 k-points) on 4 vCPUs (AMD EPYC), summing to 87 s.", "Our DFT code, HSE06 single point with band energies (10 atoms, 60 k-points, bands at 6 k-points): 3.0 min on 16 vCPUs (AMD EPYC).", "Our DFT code, r²SCAN DFPT Γ-point phonons, permittivity and Born charges with their ground state (10 atoms, 144 k-points, further k-points of its own for the field's response): 2.1 min on 16 vCPUs (AMD EPYC).", "pydefect, finite-size charge corrections, 8 runs: 2 to 4 s each on 4 vCPUs, summing to 20 s.", "Its runs, timed or not, include those on the perfect crystal, and any on an element, but not those behind its hull of competing phases."]}}